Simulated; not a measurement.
{"formula": "BaMnO2Se", "space_group": "Cmcm", "property": "orbital make-up of the electronic states", "method": {"name": "r²SCAN, with Löwdin's projections of the states", "program": "our DFT code", "known_error": "In our tests on 61 crystals, our DFT code and VASP agreed within 0.05 eV on a centre and 1 point on a share nine times in ten, but another choice of orbitals often changes a share by 10 to 60% of itself, and typically moves a centre by 0.1 eV, or by 0.3 for an early metal's d and 0.7 for a metal's p."}, "notes": ["Our DFT code projects the states on free atoms' orbitals, made orthogonal by Löwdin's method, and our own script averages over energy, so counts and shares are approximate.", "A shell's centre is the mean energy of the middle 80% of its filled states, over all its element's atoms, and its marks are the means around their 10% and 90% points. Its count includes its share of the bonds, so a formally empty shell has one too.", "What a shell has below the lowest energy that is counted, as in the 2s bands of N, O and F, is left out, so its count can be short.", "Energies are from the valence-band top, and states are counted down to −12 eV, or −17 for Ba 5p. A shell may have gaps between its marks, so its centre is a mean and needn't be a level. Weight in a distant band can pull a mark far out, and the centre too.", "The shares of the highest filled and the lowest empty state are means over any states that are degenerate with them. Those within 0.3 eV can differ, since a flatter band nearby can outweigh that state.", "The rest of the states lies in shells that aren't named, such as most elements' outer s, or in no orbital, as between the atoms. Most metals' empty p shells aren't projected on, so their neighbours' counts and shares take in part of that weight.", "The empty d shell of Ba is projected on for the shares, and not for the counts.", "The d shell of Ba is wide enough to take in part of the neighbours' states, so its weight in the filled states can be too high.", "These states are calculated without spin–orbit coupling, which would split Ba 5p and Se 4p.", "The remaining notes are on the crystal's structure and ground state.", "r²SCAN can choose the wrong magnetic order, or give one to a crystal that really has none."], "caution": "The crystal's structure or ground state is in some doubt; see the notes after the results.", "structure": {"cell": {"a": 6.229, "b": 12.213, "c": 5.433}, "sites": [["Ba", "4c", 0, 0.1302, 0.25], ["Mn", "4c", 0, 0.5194, 0.25], ["O", "8e", 0.2977, 0, 0], ["Se", "4c", 0, 0.7141, 0.25]], "relaxed_in": "r²SCAN", "starting_structure": "a calculated one from the Alexandria database"}, "values": {"filled_shells": {"Ba 5p": {"electrons_per_atom": 5.9, "centre_eV": -11.81, "lower_mark_eV": -12.4, "upper_mark_eV": -10.7}, "Mn 3d": {"electrons_per_atom": 5.0, "centre_eV": -3.4, "lower_mark_eV": -5.5, "upper_mark_eV": -1.1}, "O 2p": {"electrons_per_atom": 5.0, "centre_eV": -3.47, "lower_mark_eV": -5.4, "upper_mark_eV": -1.3}, "Se 4p": {"electrons_per_atom": 4.9, "centre_eV": -1.37, "lower_mark_eV": -3.3, "upper_mark_eV": -0.3}}, "shares_within_0.3_eV_of_the_valence_band_top_percent": {"Se 4p": 75, "O 2p": 10, "Mn 3d": 7, "Ba 5d": 5, "the rest": 2}, "shares_within_0.3_eV_of_the_conduction_band_bottom_percent": {"Mn 3d": 39, "Se 4p": 38, "O 2p": 13, "Ba 5d": 5, "the rest": 6}, "shares_of_the_highest_filled_state_percent": {"Se 4p": 77, "Mn 3d": 9, "O 2p": 9, "Ba 5d": 2, "the rest": 3}, "shares_of_the_lowest_empty_state_percent": {"Mn 3d": 43, "Se 4p": 32, "O 2p": 12, "Ba 5d": 7, "the rest": 6}}, "ground_state": {"method": "r²SCAN", "program": "our DFT code", "energy_above_hull_meV_per_atom": 99, "magnetic_order": "antiferromagnetic"}, "notes_on_the_results": {"notes": ["The highest energy at which Ba 5p holds most of the states is −10.92 eV, with no empty range between that and the next filled states.", "The remaining notes are on the crystal's structure and ground state.", "The crystal's relaxation moved far from the starting structure.", "Without a U, the gap in r²SCAN of a compound with moments on an open d shell can be several times too narrow."]}, "run_times": {"this_property": ["Our DFT code, r²SCAN single point with density of states, 2 runs (20 atoms, 108 k-points, 500-point k-mesh for the density of states, spin-polarised): 71 to 82 s each on 16 vCPUs (AMD EPYC).", "Of these, the runs added for the analysis of the shells (methods run: r²SCAN) used 19 vCPU-minutes.", "Of these, the runs added for the analysis of the band edges (methods run: r²SCAN) used 22 vCPU-minutes.", "A calculation may also rest on runs that weren't added for it."]}}